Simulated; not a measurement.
{"title": "PH₃(g) → PH₂* + H*, at the two atoms of one dimer (bare Si and bare Si) on Si₀.₅Ge₀.₅(001)-2×1, strained to the lattice of Si (−2.0%)", "sort": "dissociative adsorption", "process": "epitaxy on Si₀.₅Ge₀.₅ from the vapour, or its doping, pretreatment or contamination", "equation": "PH₃(g) → PH₂* + H*", "surface": "Si₀.₅Ge₀.₅(001)-2×1, strained to the lattice of Si (−2.0%): rows of dimers, eight to a cell. It is clean. The site is the two atoms of one dimer (Si and Si), which are bare. In the equation, * marks a group on the surface.", "molecules": ["phosphine"], "series": [{"series": "dissociative adsorption, as the crystal changes (reaction: PH₃(g) → PH₂* + H*; face: (001)-2×1; cover of the other sites: none; strain: that of growth on Si; at the two atoms of one dimer (bare Si and bare Si))", "what_changes": "the crystal", "here": "Si₀.₅Ge₀.₅"}, {"series": "dissociative adsorption, as the reaction changes (crystal: Si₀.₅Ge₀.₅; face: (001)-2×1; cover of the other sites: none; strain: that of growth on Si; at the two atoms of one dimer (bare Si and bare Si))", "what_changes": "the reaction", "here": "PH₃(g) → PH₂* + H*"}, {"series": "dissociative adsorption, as the site's atoms change (reaction: PH₃(g) → PH₂* + H*; crystal: Si₀.₅Ge₀.₅; face: (001)-2×1; cover of the other sites: none; site: the two atoms of one dimer; strain: that of growth on Si)", "what_changes": "the site's atoms", "here": "at the two atoms of one dimer (bare Si and bare Si)"}, {"series": "dissociative adsorption, as the strain changes (reaction: PH₃(g) → PH₂* + H*; crystal: Si₀.₅Ge₀.₅; face: (001)-2×1; cover of the other sites: none; at the two atoms of one dimer (bare Si and bare Si))", "what_changes": "the strain", "here": "that of growth on Si"}], "method": {"slab": "The slab has 7 atomic layers, and was built, before its strain, at the weighted mean of the r²SCAN+rVV10 lattice constants of Si and Ge. Its atoms are in one fixed random arrangement, apart from the site's, and other arrangements would give other values. Its lowest two layers are held, as is the underside's ending of H. The top's reconstruction and cover were chosen, and weren't tested against others. For this record DFT relaxed all but the 64 held atoms of the slab's 144 (Ge₅₅Si₅₇H₃₂), in a periodic cell of 15.37 by 15.37 Å at 90° (2.36 nm²) that is 25 Å high.", "dft": "Plane-wave PAW DFT in our DFT code, with a cutoff of 510 eV (around which the plane waves fade out), the single k-point (0.25, 0.25), Gaussian smearing of 0.02 eV and a dipole correction. Each gas is one molecule in a box, at the same cutoff. Structures were converged on r²SCAN+rVV10's own forces, to 0.03 eV/Å unless a doubt says otherwise, by our optimiser, in which a learned potential only chooses the next point. Each energy is then a single point with a search for lower electronic states, magnetic ones included. The values in HSE06-D3(BJ), rev-vdW-DF2 and RPBE are such single points on r²SCAN+rVV10's structures, and not those methods' own minima or saddles. RPBE has no dispersion term, so can put a state that dispersion binds, as it does a large adsorbed molecule, far too high.", "search": "Paths were searched with the potential PET-MAD (PET-MAD-S 1.6, learned from r²SCAN without spin), with D3(BJ) added. From 2 choices of reacting atoms it relaxed 212 poses with the bonds half made, tried to climb from 22 of them to saddles, and drove the bonds from 20 other starts, and found 40 paths, repeats included. Some of those tries were on this slab with its other bare atoms of group IV capped by H, since the potential can let them catch the fragments. A saddle from there was only a first guess on the bare slab. 3 of the lowest paths were then tried in DFT. The record gives one that runs downhill from the gas if there is one, and otherwise the lowest, preferring those without side reactions. Each saddle has a negative curvature in DFT, and was followed down on both sides. A lower path, or another reaction altogether, may exist. Any barrier between the gas and the path's start wasn't searched for in DFT.", "zero_point_terms": "They are harmonic, from the vibrations of 10 atoms at and around the reacting bonds, with all the others held. Each is for r²SCAN+rVV10's own states, and needn't suit a method whose value is between others. ", "warnings": "The optimiser's points go through the program's interface for dynamics, which can warn of a trajectory's energy whenever the search jumps to an unrelated structure. A real change of electronic state at a given structure shows against its single point, and is then listed as a doubt."}, "known_errors": ["This sort of step missed our check against measurements. Against 3 measured activation energies of hydrides' and HCl's sticking on Si(001) and Ge(001), with zero-point terms added and the lowest of our mechanisms for each, r²SCAN+rVV10 was off by 0.33 eV on average (98% of their mean size), and too low in each. On the same structures the error was 0.26 eV (77%) in HSE06-D3(BJ), 0.21 eV (62%) in rev-vdW-DF2, 0.19 eV (57%) in RPBE. An apparent activation energy of sticking is only a rough measure of the saddle's energy from the gas.", "In 94 random steps of this kind, a second search with two to four times the tries found a path more than 0.1 eV lower, or one with no barrier, in 6, where barriers averaged 1.0 eV. Six slower ones hadn't ended, and neither search can find a mechanism that wasn't among its routes.", "On our structures, mostly of non-metals, VASP's single points repeated 133 of r²SCAN+rVV10's barriers to 0.008 eV on average (1% of their mean size), and 159 reaction energies to 0.012 eV (1%). A finer k-mesh moved such values by under 0.01 eV on average (under 1%), and by 0.17 eV at most.", "Energies are electronic ones, extrapolated to no smearing, with no zero-point, thermal or entropy terms and no spin–orbit coupling. They hold for this slab and coverage, and the slab's size wasn't varied for this case."], "reacting_bonds": {"site_and_mechanism": "PH₂ goes to a surface Si atom and H to the other", "bonds_to_form": ["P145–Si12", "H146–Si11"], "bonds_to_break": ["P145–H146"]}, "outcome": "One saddle was found on the path.", "values": [{"quantity": "barrier", "definition": "The energy of the saddle less that of the adsorbed complex. The path itself starts 0.15 eV above the latter, and no barrier between those two was calculated.", "eV": {"r²SCAN+rVV10": 0.88, "HSE06-D3(BJ)": 0.97, "rev-vdW-DF2": 0.87, "RPBE": 0.83}, "agreement": "The slab's 3 methods with dispersion span 0.10 eV, or 11% of r²SCAN+rVV10's value.", "zero_point_term_to_add_eV": {"r²SCAN+rVV10": -0.09}}, {"quantity": "saddle's energy from the gas", "definition": "The energy of the saddle less that of the reactants apart. It's negative where the saddle lies below the gas's level.", "eV": {"r²SCAN+rVV10": -0.5, "HSE06-D3(BJ)": -0.53, "rev-vdW-DF2": -0.31, "RPBE": 0.1}, "agreement": "The slab's 3 methods with dispersion agree on the sign, and span 0.22 eV, or 44% of r²SCAN+rVV10's value. RPBE, without dispersion, has the opposite sign to r²SCAN+rVV10.", "zero_point_term_to_add_eV": {"r²SCAN+rVV10": 0.0}}, {"quantity": "reverse barrier", "definition": "The energy of the saddle less that of the path's end.", "eV": {"r²SCAN+rVV10": 1.8, "HSE06-D3(BJ)": 1.8, "rev-vdW-DF2": 1.7, "RPBE": 1.71}, "agreement": "The slab's 3 methods with dispersion span 0.10 eV, or 6% of r²SCAN+rVV10's value.", "zero_point_term_to_add_eV": {"r²SCAN+rVV10": -0.06}}, {"quantity": "adsorption energy", "definition": "The energy of the adsorbed complex less that of the reactants apart. It's negative where the gas binds, before it reacts. Only places near the reacting sites were searched.", "eV": {"r²SCAN+rVV10": -1.38, "HSE06-D3(BJ)": -1.5, "rev-vdW-DF2": -1.18, "RPBE": -0.73}, "agreement": "The slab's 3 methods with dispersion agree on the sign, and span 0.32 eV, or 23% of r²SCAN+rVV10's value. RPBE, without dispersion, has the same sign as r²SCAN+rVV10.", "zero_point_term_to_add_eV": {"r²SCAN+rVV10": 0.09}}, {"quantity": "reaction energy", "definition": "The energy of the path's end less that of the reactants apart. It's negative where the step releases energy. The product is the minimum in which this path ends, and may not be the lowest.", "eV": {"r²SCAN+rVV10": -2.3, "HSE06-D3(BJ)": -2.33, "rev-vdW-DF2": -2.01, "RPBE": -1.61}, "agreement": "The slab's 3 methods with dispersion agree on the sign, and span 0.32 eV, or 14% of r²SCAN+rVV10's value. RPBE, without dispersion, has the same sign as r²SCAN+rVV10.", "zero_point_term_to_add_eV": {"r²SCAN+rVV10": 0.06}}], "rate_constants": {"about": "log₁₀ of rates in s⁻¹ over one saddle at one site, by harmonic transition-state theory. Each takes its method's energies, and r²SCAN+rVV10's quantum vibrations of the atoms that the zero-point terms cover, with those under 50 cm⁻¹ raised to that. The spread is that of the methods with dispersion. It isn't the whole error, since tunnelling, other paths, anharmonic motion and the other atoms' entropy are left out. None is given where a barrier is too low for the theory, or from a molecule that the method binds by under 3kT. They haven't been checked against measurements, and aren't rates of growth or etching.", "tables": [{"of": "From the gas over the saddle. It's for a free site and an ideal gas at 1 Torr, and holds while adsorbed molecules mostly desorb again. None is given where they would mostly fill the site.", "rates": [{"celsius": 400, "log10_per_second": {"r²SCAN+rVV10": null, "HSE06-D3(BJ)": null, "rev-vdW-DF2": 4.2, "RPBE": 1.1}}, {"celsius": 600, "log10_per_second": {"r²SCAN+rVV10": null, "HSE06-D3(BJ)": null, "rev-vdW-DF2": 3.8, "RPBE": 1.4}}, {"celsius": 800, "log10_per_second": {"r²SCAN+rVV10": 4.5, "HSE06-D3(BJ)": 4.6, "rev-vdW-DF2": 3.6, "RPBE": 1.7}, "spread_in_decades": 1.0}, {"celsius": 1000, "log10_per_second": {"r²SCAN+rVV10": 4.2, "HSE06-D3(BJ)": 4.3, "rev-vdW-DF2": 3.5, "RPBE": 1.8}, "spread_in_decades": 0.8}]}, {"of": "From the adsorbed complex over the saddle. The molecule can desorb instead, so this doesn't rank gases by how readily they react. ", "rates": [{"celsius": 400, "log10_per_second": {"r²SCAN+rVV10": 6.5, "HSE06-D3(BJ)": 5.8, "rev-vdW-DF2": 6.5, "RPBE": 6.9}, "spread_in_decades": 0.7}, {"celsius": 600, "log10_per_second": {"r²SCAN+rVV10": 7.9, "HSE06-D3(BJ)": 7.3, "rev-vdW-DF2": 7.9, "RPBE": 8.2}, "spread_in_decades": 0.6}, {"celsius": 800, "log10_per_second": {"r²SCAN+rVV10": 8.7, "HSE06-D3(BJ)": 8.3, "rev-vdW-DF2": 8.8, "RPBE": 9.0}, "spread_in_decades": 0.5}, {"celsius": 1000, "log10_per_second": {"r²SCAN+rVV10": 9.3, "HSE06-D3(BJ)": 9.0, "rev-vdW-DF2": 9.4, "RPBE": 9.5}, "spread_in_decades": 0.4}]}, {"of": "Backwards from the path's end over the saddle.", "rates": [{"celsius": 400, "log10_per_second": {"r²SCAN+rVV10": -0.3, "HSE06-D3(BJ)": -0.4, "rev-vdW-DF2": 0.4, "RPBE": 0.3}, "spread_in_decades": 0.8}, {"celsius": 600, "log10_per_second": {"r²SCAN+rVV10": 2.7, "HSE06-D3(BJ)": 2.7, "rev-vdW-DF2": 3.3, "RPBE": 3.2}, "spread_in_decades": 0.6}, {"celsius": 800, "log10_per_second": {"r²SCAN+rVV10": 4.6, "HSE06-D3(BJ)": 4.6, "rev-vdW-DF2": 5.1, "RPBE": 5.0}, "spread_in_decades": 0.5}, {"celsius": 1000, "log10_per_second": {"r²SCAN+rVV10": 5.9, "HSE06-D3(BJ)": 5.9, "rev-vdW-DF2": 6.3, "RPBE": 6.3}, "spread_in_decades": 0.4}]}]}, "notes": ["Some of this surface's bare mixed dimers have Si up, as a row's tilts were started alternating. ", "HSE06-D3(BJ)'s values are less sure, since the program warned of the surface before the step, the saddle, the path's end and the adsorbed complex (dispersion reference change)."], "states": {"about": "All of these are r²SCAN+rVV10's, unless a key names another method. An atom's number is its place in the cell, and a bonded neighbour is any atom within about 1.3 times the sum of the covalent radii, which at a saddle can be a mere contact. Energies count from the surface before the step, with any arriving gas far away. An imaginary wavenumber is from DFT's curvature along a direction that the optimiser's model gave, so its size is a lower limit. Stiff vibrations are the harmonic ones above 1300 cm⁻¹, of the atoms around the reacting bonds alone. Bader's charges are left out where their basins were doubtful, and on a slab with covalent bonds between like atoms, where their signs can mislead. Löwdin's are on another scale, and are too positive by the electrons that their orbitals miss, as their mean shows. A slab's gap and edges are those of the whole thin slab at its k-points, surface states and underside included, so they aren't the material's own. Those points omit Γ, so they can overstate even the slab's gap, and serve only to compare states. Where a molecule has no bound empty level, its LUMO is a state of its box. The dipole is the whole cell's, and is positive where its positive end is on top.", "in_order": [{"state": "the surface before the step", "is": "a minimum", "bonded_neighbours_Å": {"Si11": "Si12 2.34, Si27 2.38, Ge23 2.42", "Si12": "Si11 2.34, Ge24 2.35, Ge28 2.36"}, "loewdin_charges_e": {"Si11": -0.1, "Si12": 0.27, "mean of all atoms": 0.04}, "gap_eV": {"r²SCAN+rVV10": 0.78, "HSE06-D3(BJ)": 1.16}, "band_edges_from_the_vacuum_eV": {"r²SCAN+rVV10": {"highest_filled": -5.28, "lowest_empty": -4.5}, "HSE06-D3(BJ)": {"highest_filled": -5.42, "lowest_empty": -4.26}}, "dipole_e_Å": -0.24}, {"state": "the arriving gas", "is": "a molecule of PH₃", "lengths_Å": {"P145–H146": 1.42}, "stiff_vibrations_per_cm": [2395, 2403, 2405], "bonded_neighbours_Å": {"P145": "H146 1.42, H147 1.42, H148 1.42", "H146": "P145 1.42"}, "loewdin_charges_e": {"P145": 0.06, "H146": 0.04, "mean of all atoms": 0.05}, "homo_lumo_gap_eV": {"r²SCAN+rVV10": 6.77, "HSE06-D3(BJ)": 6.92}}, {"state": "the adsorbed complex", "is": "a minimum off the path, the lowest that was found with the gas whole, which may lie at another site", "energy_eV": -1.38, "lengths_Å": {"P145–H146": 1.42, "P145–Si15": 2.28, "P145–Si27": 3.61}, "stiff_vibrations_per_cm": [2361, 2455, 2468], "bonded_neighbours_Å": {"Si15": "P145 2.28, Si31 2.34, Si27 2.34, Ge16 2.51", "Si27": "Si43 2.34, Si15 2.34, Si11 2.38, Ge42 2.41", "P145": "H147 1.41, H148 1.41, H146 1.42, Si15 2.28", "H146": "P145 1.42"}, "loewdin_charges_e": {"Si15": 0.09, "Si27": 0.06, "P145": 0.47, "H146": 0.06, "mean of all atoms": 0.04}, "gap_eV": {"r²SCAN+rVV10": 0.77, "HSE06-D3(BJ)": 1.15}, "dipole_e_Å": 0.25, "other_bonds_since_the_reactants": "Si15–P145 formed"}, {"state": "the path's start", "is": "a minimum", "energy_eV": -1.22, "lengths_Å": {"P145–Si12": 2.29, "H146–Si11": 4.08, "P145–H146": 1.41}}, {"state": "the saddle", "is": "a saddle", "energy_eV": -0.5, "lengths_Å": {"P145–Si12": 2.28, "H146–Si11": 2.03, "P145–H146": 1.58}, "angles_deg": {"H146–P145–Si12": 87, "P145–H146–Si11": 115}, "imaginary_wavenumber_per_cm": 913, "stiff_vibrations_per_cm": [1482, 2299, 2446], "bonded_neighbours_Å": {"Si11": "Si27 2.36, Si12 2.41, Ge23 2.40", "Si12": "P145 2.28, Ge24 2.37, Ge28 2.37, Si11 2.41", "P145": "H147 1.41, H148 1.43, H146 1.58, Si12 2.28", "H146": "P145 1.58"}, "loewdin_charges_e": {"Si11": -0.11, "Si12": 0.14, "P145": 0.28, "H146": 0.06, "mean of all atoms": 0.04}, "gap_eV": {"r²SCAN+rVV10": 0.78, "HSE06-D3(BJ)": 1.16}, "dipole_e_Å": 0.14}, {"state": "the path's end", "is": "a minimum", "energy_eV": -2.3, "lengths_Å": {"P145–Si12": 2.27, "H146–Si11": 1.49, "P145–H146": 3.8}, "stiff_vibrations_per_cm": [2166, 2338, 2358], "bonded_neighbours_Å": {"Si11": "H146 1.49, Si27 2.35, Si12 2.39, Ge23 2.39", "Si12": "P145 2.27, Ge24 2.38, Ge28 2.39, Si11 2.39", "P145": "H147 1.42, H148 1.43, Si12 2.27", "H146": "Si11 1.49"}, "loewdin_charges_e": {"Si11": 0.19, "Si12": 0.18, "P145": -0.01, "H146": -0.04, "mean of all atoms": 0.04}, "gap_eV": {"r²SCAN+rVV10": 0.79, "HSE06-D3(BJ)": 1.17}, "dipole_e_Å": -0.2}]}, "structures": {"about": "Positions in Å of the reacting groups and the atoms that hold them, with the vacuum along +z. The slab is periodic in its plane, so two bonded atoms may be printed a cell apart. The minima and saddles are r²SCAN+rVV10's.", "the path's start": "Si11 8.34 7.81 15.68; Si12 10.68 7.74 15.07; Ge23 7.81 5.97 14.19; Ge24 11.45 5.69 14.12; Si27 7.86 9.52 14.08; Ge28 11.45 9.72 13.99; P145 11.81 7.80 17.06; H146 11.57 8.91 17.91; H147 11.59 6.71 17.93; H148 13.22 7.81 16.94", "the saddle": "Si11 8.43 7.79 15.49; Si12 10.81 7.74 15.10; Ge23 7.78 5.90 14.17; Ge24 11.47 5.67 14.16; Si27 7.84 9.57 14.05; Ge28 11.47 9.74 14.00; P145 10.83 8.01 17.37; H146 9.28 8.30 17.27; H147 10.73 6.71 17.90; H148 11.95 8.51 18.10", "the path's end": "Si11 8.52 7.79 15.32; Si12 10.92 7.74 15.30; Ge23 7.80 5.85 14.13; Ge24 11.46 5.73 14.15; Si27 7.84 9.62 14.01; Ge28 11.45 9.68 14.02; P145 11.66 7.99 17.43; H146 7.94 7.84 16.69; H147 11.58 6.60 17.73; H148 13.04 7.91 17.05"}, "run_times": ["relaxations with the learned potential PET-MAD and D3(BJ) (144 atoms): 28 s on 8 vCPUs (Intel Xeon).", "r²SCAN+rVV10 relaxation in our DFT code, with the learned potential PET-MAD choosing the steps, 6 runs (144 to 148 atoms): 52 to 97 s each on 16 vCPUs (AMD EPYC).", "r²SCAN+rVV10 single point in our DFT code, with a search for lower electronic states, 9 runs (144 to 148 atoms): 165 to 244 s each on 16 vCPUs (AMD EPYC).", "search for the step's paths with the learned potential PET-MAD and D3(BJ), 2 runs (148 to 162 atoms): 1,024 to 3,426 s each on 16 vCPUs (AMD EPYC).", "r²SCAN+rVV10 relaxation of a molecule in our DFT code, with the learned potential PET-MAD choosing the steps, 2 runs (4 atoms): 12 to 22 s each on 8 vCPUs (AMD EPYC).", "r²SCAN+rVV10 single point of a molecule in our DFT code, with a search for lower electronic states (4 atoms): 16 s on 8 vCPUs (AMD EPYC).", "r²SCAN+rVV10 search for saddles and their ends in our DFT code, with the learned potential PET-MAD choosing the steps (148 atoms): 941 s on 16 vCPUs (AMD EPYC).", "rev-vdW-DF2 single point of a molecule in our DFT code, with a search for lower electronic states (4 atoms): 9 s on 8 vCPUs (AMD EPYC).", "RPBE single point of a molecule in our DFT code, with a search for lower electronic states (4 atoms): 6 s on 8 vCPUs (AMD EPYC).", "HSE06-D3(BJ) single point of a molecule in our DFT code, with a search for lower electronic states (4 atoms): 10 s on 8 vCPUs (AMD EPYC).", "rev-vdW-DF2 single point in our DFT code, with a search for lower electronic states (144 atoms): 84 s on 16 vCPUs (AMD EPYC).", "RPBE single point in our DFT code, with a search for lower electronic states (144 atoms): 75 s on 16 vCPUs (AMD EPYC).", "HSE06-D3(BJ) single point in our DFT code, with a search for lower electronic states (144 atoms): 29 s on one H200.", "rev-vdW-DF2 single points on 3 structures in our DFT code, with a search for lower electronic states (148 atoms): 361 s on 16 vCPUs (AMD EPYC).", "RPBE single points on 3 structures in our DFT code, with a search for lower electronic states (148 atoms): 223 s on 16 vCPUs (AMD EPYC).", "HSE06-D3(BJ) single points on 3 structures in our DFT code, with a search for lower electronic states (148 atoms): 103 s on one H200.", "r²SCAN+rVV10 force constants by finite differences in our DFT code, 4 runs (144 to 148 atoms): 544 to 987 s each on 16 vCPUs (AMD EPYC).", "r²SCAN+rVV10 force constants by finite differences in our DFT code (4 atoms): 36 s on 8 vCPUs (AMD EPYC)."]}